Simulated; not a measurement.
{"formula": "KInVCl6", "space_group": "P-31c", "property": "effective masses", "method": {"name": "r²SCAN+U+rVV10 without spin–orbit coupling or phonons, as the bare bands' conductivity masses, averaged over each edge's carriers at 300 K", "program": "The DFT code and BoltzTraP2 26.3.1"}, "notes": ["A carrier's mass is the harmonic mean over directions.", "The distance to the next band is the least at one k-point, among the states within 0.1 eV of the edge.", "The masses are averaged over magnetic domains.", "Spin–orbit coupling on its heavy atoms can change the masses markedly.", "The moments are held in their order, which a real crystal may have lost at 300 K. Another order, even of nearly the same energy, can halve or double a heavy mass.", "Values are capped at 50 mₑ. A heavier mass is only rough, and the interpolation's noise can make it far too light.", "These masses can depend strongly on the U, and with the same U two codes differed by a quarter in one of our tests. Real carriers in such a crystal may hop as small polarons, which are left out.", "The remaining notes are on the crystal's structure and ground state.", "In our tests on five chlorides and bromides, the gap in r²SCAN with a U was up to 1.5 eV too narrow.", "r²SCAN+U+rVV10 can choose the wrong magnetic order, or give one to a crystal that really has none."], "caution": "Some of these results are doubtful; see the notes after them.", "values": {"electron_mass_mₑ": 1.3, "electron_masses_by_direction_mₑ": {"in the ab plane": 1.1, "along c": 1.8}, "electron_density_of_states_mass_mₑ": 1.1, "effective_density_of_conduction_states_at_300_K_per_cm3": 3e+19, "distance_to_the_next_conduction_band_of_its_spin_eV": 0.03, "hole_mass_mₑ": 39, "hole_masses_by_direction_mₑ": {"in the ab plane": 31, "along c": "over 50"}, "hole_density_of_states_mass_mₑ": 16, "effective_density_of_valence_states_at_300_K_per_cm3": 1.6e+21, "distance_to_the_next_valence_band_of_its_spin_eV": 0.0}, "structure": {"cell": {"a": 6.502, "c": 13.467}, "sites": [["K", "2b", 0, 0, 0], ["In", "2c", "1/3", "2/3", 0.25], ["V", "2d", "2/3", "1/3", 0.25], ["Cl", "12i", 0.0047, 0.3689, 0.6442]], "relaxed_in": "r²SCAN+U+rVV10 (U = 1 eV on V)", "starting_structure": "a calculated one from the Alexandria database"}, "ground_state": {"method": "r²SCAN+U+rVV10", "program": "dft", "energy_above_hull_meV_per_atom": 0, "magnetic_order": "antiferromagnetic"}, "notes_on_the_results": {"notes": ["Holes: 30.6 mₑ in the ab plane and 79 along c, with a harmonic mean of 38.5. Their density-of-states mass, with all bands and valleys, is 16.1 mₑ. At the edge's own wavevector, the next band of its spin lies 0.04 eV lower. Among the states within 0.1 eV of the edge, that vertical distance falls to zero.", "The magnetic cell is twice as large as the crystal's primitive cell. That folds the bands, so the next band can be the same one, brought from another wavevector."], "on_the_method": {"known_error": "We have no test on magnets or on bands as narrow as its holes', whose masses depend strongly on the functional and the U, and whose real carriers often hop as small polarons."}}, "run_times": {"this_property": ["r²SCAN+U+rVV10 single point with band energies, 5 runs (36 atoms, 54 k-points, spin-polarised): from 1.9 min (bands at 22 k-points) to 7.9 min (bands at 320 k-points) on 16 vCPUs (Intel Xeon), summing to 25 min.", "BoltzTraP2, band interpolation and Boltzmann transport (36 atoms, 20 bands, 270 irreducible k-points): 4 s on 4 vCPUs (AMD EPYC).", "Together these used 6.6 vCPU-hours."]}}